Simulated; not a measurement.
{"formula": "K2HBr", "space_group": "Pnma", "property": "refractive index and optical absorption", "method": {"name": "r²SCAN+rVV10 by independent particles, moved to HSE06's gap, without excitons, local fields, phonons or spin–orbit coupling", "program": "dft", "known_error": "In our tests on 54 crystals with direct gaps over 1.2 eV, it missed the refractive index measured below the gap by 3% on average, while Abbe numbers were about a quarter too high, and absorption near the edge was often only half the measured."}, "notes": ["The onsets rest on HSE06's gap, which is too narrow in such halides, and leave out excitons, which lower a real edge and so take back part of that error. In our tests on five, that gap lay from 1.5 eV under the measured edge of absorption to 0.3 above it.", "Coordinates of k are in the reciprocal axes of the conventional cell.", "The remaining notes are on the crystal's structure and ground state.", "The gap in r²SCAN+rVV10 is typically 20 to 30% too narrow, by our tests."], "structure": {"cell": {"a": 7.403, "b": 4.379, "c": 14.198}, "sites": [["K", "4c", 0.1499, 0.25, 0.2473], ["K", "4c", 0.2116, 0.25, 0.5158], ["H", "4c", 0.4119, 0.25, 0.1093], ["Br", "4c", 0.1006, 0.25, 0.8648]], "relaxed_in": "r²SCAN+rVV10", "starting_structure": "a calculated one from the Alexandria database"}, "values": {"refractive_index_at_long_wavelengths": 1.6, "electronic_permittivity": 2.54, "refractive_index_at_589_nm": 1.62, "refractive_index_at_589_nm_by_polarisation": {"along a": 1.63, "along b": 1.63, "along c": 1.62}, "birefringence_at_long_wavelengths": 0.007, "birefringence_at_589_nm": 0.009, "abbe_number": 29, "onset_of_direct_absorption_at_1_per_μm_eV": 4.94, "onset_above_band_gap_eV": 0.26, "onset_of_direct_absorption_at_10_per_μm_eV": 5.36, "direct_absorption_at_589_nm_per_μm": 0, "efficiency_of_an_ideal_solar_cell_0.5_μm_thick_by_direct_absorption_percent": 0.0}, "ground_state": {"method": "r²SCAN+rVV10", "program": "dft", "energy_above_hull_meV_per_atom": 19, "magnetic_order": "none"}, "notes_on_the_results": {"notes": ["Every transition is moved up by 0.73 eV, which makes the least direct gap 4.94 eV, as in HSE06. The band gap in HSE06 is 4.69 eV, and without phonons nothing is absorbed between the two.", "The transition across r²SCAN+rVV10's least direct gap, at a point near k = (0, 0.48, 0), is weak: its Kane energy 2|p|²/m is 0.64 eV, as a mean over polarisations (0.49 along a, 1.4 along b and 0.00 along c). Several states lie at each end, and the Kane energy is summed over those at one end. The first transition at that point whose mean Kane energy is 1 eV or more lies 0.58 eV higher.", "The polarisations' onsets lie close together: their spread, from where one reaches 1 per μm to where all do, is 0.08 eV.", "Up to 12 eV, the mean ε₂, smoothed by 0.1 eV, has 5 peaks, of which the lowest in energy and the most prominent are 2.3 at 5.9 eV, 3.1 at 7.7 eV, 2.8 at 8.6 eV and 2.2 at 11.2 eV."]}, "run_times": {"this_property": ["HSE06 single point with band energies (16 atoms, 18 k-points, bands at 10 k-points): 20 s on 16 vCPUs (Intel Xeon).", "r²SCAN+rVV10 single point with independent-particle optics (16 atoms, 48 k-points, 24-point k-mesh for the optics, 134 bands, k·p interpolation between the k-points): 70 s on 4 vCPUs (Intel Xeon).", "r²SCAN+rVV10 single point with independent-particle optics (16 atoms, 48 k-points, 1 k-point for the optics, 40 empty bands): 37 s on 4 vCPUs (Intel Xeon).", "Together these used 12 vCPU-minutes."]}}